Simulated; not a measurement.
{"formula": "I", "space_group": "Cmce", "property": "the band gap in LAK, TASK, mTASK or HLE17, semilocal stand-ins for a hybrid", "method": {"name": "a meta-GGA made for gaps, starting from the crystal as relaxed in r²SCAN+rVV10", "program": "VASP 6.6.1", "settings": {"functional": "LAK"}, "run_in": "LAK", "in_general": "Each meta-GGA is self-consistent on the ground state's structure and magnetic order, without spin–orbit coupling. In our tests against measured gaps, mean errors for s–p semiconductors and wide-gap insulators were: TASK +0.1 and −0.5 eV, mTASK +0.4 and +0.5, LAK −0.2 and −2.4, HLE17 −0.3 and −1.7, and r²SCAN −0.6 and −2.5. All were low for oxides with empty d shells, and TASK averaged −0.7 in oxides and fluorides. VASP gives the levels, and our own scripts find the band edges. Any check in GPAW calls Libxc through a wrapper of our own for LAK and HLE17, and makes some of its PAW files afresh."}, "structure": {"cell": {"a": 7.337, "b": 4.545, "c": 9.757}, "sites": [["I", "8f", 0, 0.1622, 0.1207]], "relaxed_in": "r²SCAN+rVV10", "starting_structure": "a measured one from the Crystallography Open Database"}, "values": {"band_gap_in_LAK_in_eV": 1.34, "excess_of_the_least_direct_gap_over_the_band_gap_in_LAK_in_eV": 0.22}, "notes_on_the_results": {"notes": ["Band gap in LAK, by VASP, on the structure that r²SCAN+rVV10 gave: 1.34 eV, indirect, from the zone-boundary point k = (0.5, 0.5, 0.5) to a point near k = (1, 0.11, 0). The least direct gap is 1.56 eV, at Γ. Here k is in the reciprocal axes of the conventional cell.", "Band gap in r²SCAN+rVV10 itself, by our DFT code in the ground state: 1.14 eV, indirect, from Γ to a point near k = (1, 0.11, 0)."]}, "run_times": {"this_calculation": ["VASP, LAK ground state and band-edge search (4 atoms, 60 k-points): 86 s on 16 vCPUs (Intel Xeon)."]}}